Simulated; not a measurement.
{"formula": "InAlO3", "space_group": "R-3", "property": "Seebeck coefficient against doping and temperature", "of": {"carriers": "holes"}, "method": {"name": "Boltzmann equation at a constant relaxation time, on r²SCAN's bands with spin–orbit coupling", "program": "The DFT code and BoltzTraP2 26.3.1", "known_error": "In our only tests with gaps over 1 eV in r²SCAN, on three oxides and TiCoSb, whose gaps reach 2.2 eV, it fell short of all 14 measured coefficients, typically by a third."}, "notes": ["BoltzTraP2 interpolated the bands from 380 k-points that symmetry leaves distinct, and misses further points near the edges by about 3 meV.", "Each mass is that of one parabolic band with as many holes and the same conductivity or Seebeck coefficient.", "The values without an axis are for grains of all orientations side by side.", "While one sign of carrier conducts, the coefficient depends on how the relaxation time changes with energy, and not on its length. The second set of values has scattering in proportion to the density of states, which in doped crystals missed measurements by more, nearly always falling short, and sometimes had the wrong sign.", "Doping only moves the Fermi level in the static crystal's bands, which is crude at 10²¹ per cm³. Phonon drag and polarons are left out, and whether the crystal can be so doped or so heated isn't calculated.", "The remaining notes are on the crystal's structure and ground state.", "The gap in r²SCAN is typically 20 to 30% too narrow, by our tests."], "caution": "Some of these results are doubtful; see the notes after them.", "values": {"net_doping_per_cm3": [1e+18, 1e+19, 1e+20, 1e+21], "seebeck_coefficient_microvolt_per_K": {"300 K": [758, 560, 363, 173], "600 K": [846, 648, 450, 256], "900 K": [891, 693, 495, 298]}, "seebeck_coefficient_with_scattering_by_density_of_states_microvolt_per_K": {"300 K": [722, 524, 326, 136], "600 K": [803, 604, 406, 213], "900 K": [853, 655, 457, 261]}, "seebeck_coefficient_by_axis_microvolt_per_K": {"a": {"300 K": [746, 548, 350, 160], "600 K": [845, 647, 449, 258], "900 K": [898, 699, 501, 306]}, "c": {"300 K": [773, 574, 377, 187], "600 K": [847, 649, 451, 254], "900 K": [885, 687, 488, 291]}}, "conductivity_over_relaxation_time_1e18_per_ohm_m_s": {"300 K": [0.01, 0.1, 0.99, 9.2], "600 K": [0.0081, 0.081, 0.81, 7.8], "900 K": [0.007, 0.07, 0.7, 6.8]}, "conductivity_over_relaxation_time_by_axis_1e18_per_ohm_m_s": {"a": {"300 K": [0.0079, 0.079, 0.78, 6.9], "600 K": [0.006, 0.06, 0.6, 5.7], "900 K": [0.0052, 0.052, 0.52, 5.1]}, "c": {"300 K": [0.014, 0.14, 1.4, 14], "600 K": [0.012, 0.12, 1.2, 12], "900 K": [0.01, 0.1, 1.0, 10]}}, "fermi_level_below_the_valence_band_top_eV": {"300 K": [-0.17, -0.11, -0.05, 0.02], "600 K": [-0.4, -0.28, -0.16, -0.03], "900 K": [-0.64, -0.46, -0.28, -0.1]}, "conductivity_mass_in_electron_masses": {"300 K": [2.8, 2.8, 2.8, 3.1], "600 K": [3.5, 3.5, 3.5, 3.6], "900 K": [4.0, 4.0, 4.0, 4.1]}, "seebeck_mass_in_electron_masses": {"300 K": [7.8, 7.8, 7.8, 7.6], "600 K": [7.7, 7.7, 7.7, 7.7], "900 K": [7.3, 7.3, 7.3, 7.2]}, "highest_power_factor_over_relaxation_time_1e10_W_per_m_K2_s": {"300 K": 28, "600 K": 51, "900 K": 61}, "doping_at_that_power_factor_per_cm3": {"300 K": 1e+21, "600 K": 1e+21, "900 K": 1e+21}, "seebeck_coefficient_at_that_power_factor_microvolt_per_K": {"300 K": 173, "600 K": 256, "900 K": 298}, "gap_of_these_bands_eV": 3.34}, "structure": {"cell": {"a": 5.095, "c": 14.016}, "sites": [["In", "6c", 0, 0, 0.1362], ["Al", "6c", 0, 0, 0.3457], ["O", "18f", 0.0175, 0.3839, 0.9243]], "relaxed_in": "r²SCAN", "starting_structure": "a calculated one from the Open Quantum Materials Database"}, "ground_state": {"method": "r²SCAN", "program": "dft", "energy_above_hull_meV_per_atom": 60, "magnetic_order": "none"}, "notes_on_the_results": {"notes": ["The bands have a gap of 3.34 eV, against a gap of 3.34 eV without spin–orbit coupling.", "Within 0.3 eV of their top, the valence bands have maxima at a point near k = (0.27, −0.08, 0.04) (one valley), at the zone-boundary point k = (0, 0.5, 1) (3 valleys, 0.14 eV lower), at the zone-boundary point k = (0, 0, 1.5) (one valley, 0.16 eV lower), at a point near k = (0, 0.06, 0.01) (one valley, 0.23 eV lower) and further off at other points. Here k is in the reciprocal axes of the conventional cell. Valleys with a barrier of under 15 meV between them count as one.", "The highest power factor is sought among the dopings of 10¹⁷ to 10²¹ per cm³ that give the coefficient the carriers' own sign, and leave the Fermi level within 0.5 eV of the gap. At 300, 600 and 900 K it is still rising at one of those limits.", "The remaining notes are on the crystal's structure and ground state.", "Another structure of this formula, one from the Materials Project in space group P6_3/mmc, lies 28 meV per atom below the crystal."]}, "run_times": {"this_property": ["r²SCAN+SOC single point with band energies, 3 runs (10 atoms, 98 k-points): from 10 s (bands at 74 k-points) to 18 s (bands at 301 k-points) on 16 vCPUs (Intel Xeon), summing to 38 s.", "BoltzTraP2, band interpolation and Boltzmann transport (10 atoms, 10 bands, 380 irreducible k-points): 9 s on 4 vCPUs (Intel Xeon).", "BoltzTraP2, band interpolation and search for valleys (10 atoms, 10 bands, 380 irreducible k-points): 7 s on 4 vCPUs (Intel Xeon).", "Together these used 11 vCPU-minutes."]}}